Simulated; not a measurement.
{"formula": "Mn3O2F4", "space_group": "C2", "property": "electric field gradients and quadrupole couplings", "method": {"name": "r²SCAN+U (U = 1.7 eV on Mn)", "program": "dft", "known_error": "In our tests on 74 crystals, none a known magnet or with a U, 83 quadrupole couplings lay typically 10% from the measured ones, but small ones can be far off, and in four salts with nearly degenerate d orbitals Fe's Mössbauer splittings were mostly 1.6 to 3 times too large."}, "notes": ["The gradients are for atoms at rest. Vzz is the tensor's principal value of largest size. A coupling is the size of eQVzz/h, for the isotope's tabulated quadrupole moment Q (Stone, IAEA, INDC(NDS)-0833, 2021). A site's number counts its element's sites in the structure's order.", "The gradients are those of the magnetic state, whose order, uneven filling of the orbitals or slight distortion can give a site a gradient or an asymmetry that the structure's symmetry forbids. Where it makes a site's atoms differ, the largest is given. An NQR line leaves out the hyperfine field of that order, which would split it.", "The remaining notes are on the crystal's structure and ground state.", "r²SCAN+U can choose the wrong magnetic order, or give one to a crystal that really has none."], "caution": "The crystal's structure or ground state is in some doubt; see the notes after the results.", "values": {"sites": {"Mn1": {"Vzz_1e21_V_per_m2": -2.38, "asymmetry": 0.44, "Vzz_axis": "along b (towards a neighbouring O)", "isotope": "55Mn", "quadrupole_coupling_size_MHz": 19.0, "highest_NQR_line_MHz": 5.49}, "Mn2": {"Vzz_1e21_V_per_m2": -4.0, "asymmetry": 0.62, "Vzz_axis": "at 33° to its shortest bond (to O)", "isotope": "55Mn", "quadrupole_coupling_size_MHz": 31.9, "highest_NQR_line_MHz": 8.98}, "Mn3": {"Vzz_1e21_V_per_m2": -3.87, "asymmetry": 0.6, "Vzz_axis": "towards a neighbouring O", "isotope": "55Mn", "quadrupole_coupling_size_MHz": 30.9, "highest_NQR_line_MHz": 8.73}, "Mn4": {"Vzz_1e21_V_per_m2": 1.37, "asymmetry": 0.16, "Vzz_axis": "along its bonds to F and O", "isotope": "55Mn", "quadrupole_coupling_size_MHz": 10.9, "highest_NQR_line_MHz": 3.25}, "O1": {"Vzz_1e21_V_per_m2": -9.23, "asymmetry": 0.41, "isotope": "17O", "quadrupole_coupling_size_MHz": 5.71, "highest_NQR_line_MHz": 1.66}, "O2": {"Vzz_1e21_V_per_m2": -10.0, "asymmetry": 0.26, "isotope": "17O", "quadrupole_coupling_size_MHz": 6.22, "highest_NQR_line_MHz": 1.84}, "O3": {"Vzz_1e21_V_per_m2": -9.61, "asymmetry": 0.61, "isotope": "17O", "quadrupole_coupling_size_MHz": 5.95, "highest_NQR_line_MHz": 1.68}, "F1": {"Vzz_1e21_V_per_m2": -6.94, "asymmetry": 0.14}, "F2": {"Vzz_1e21_V_per_m2": -7.7, "asymmetry": 0.58}, "F3": {"Vzz_1e21_V_per_m2": -7.95, "asymmetry": 0.76}, "F4": {"Vzz_1e21_V_per_m2": -8.18, "asymmetry": 0.37}}}, "structure": {"cell": {"a": 9.429, "b": 6.369, "c": 7.71, "beta": 114.12}, "sites": [["Mn", "2a", 0, 0, 0], ["Mn", "2b", 0, 0.0083, 0.5], ["Mn", "4c", 0.1557, 0.5004, 0.1572], ["Mn", "4c", 0.1716, 0.4689, 0.6714], ["O", "2a", 0, 0.3035, 0], ["O", "2a", 0, 0.6966, 0], ["O", "4c", 0.1803, 0.1803, 0.6782], ["F", "4c", 0.0625, 0.4808, 0.3778], ["F", "4c", 0.1016, 0.9883, 0.2993], ["F", "4c", 0.1763, 0.7809, 0.6754], ["F", "4c", 0.2285, 0.9917, 0.0392]], "relaxed_in": "r²SCAN+U (U = 1.7 eV on Mn)", "starting_structure": "a calculated one from the Materials Project"}, "ground_state": {"method": "r²SCAN+U", "program": "dft", "energy_above_hull_meV_per_atom": 49, "magnetic_order": "ferromagnetic", "kind_of_order_is_decided_in_this_method": false}, "notes_on_the_results": {"notes": ["By Löwdin's projections, Mn1's d orbitals hold 5.02 electrons, and dxy + dx²−y² − (dxz + dyz)/2 − dz² is +0.22, with z along the axis of Vzz; Mn2's d orbitals hold 5.12 electrons, and dxy + dx²−y² − (dxz + dyz)/2 − dz² is +0.03, with z along the axis of Vzz; Mn3's d orbitals hold 5.01 electrons, and dxy + dx²−y² − (dxz + dyz)/2 − dz² is +0.18, with z along the axis of Vzz. These counts move charge from anions to cations, so they compare only between sites with like neighbours, and to about 0.03 electron. A positive imbalance makes Vzz more positive, but uneven p orbitals, which aren't counted, often outweigh it.", "At O1, O2, O3, F1, F2, F3 and F4, a coarser mesh of k-points may change the gradient by up to a quarter, or by 0.04 × 10²¹ V/m² where it is small.", "The remaining notes are on the crystal's structure and ground state.", "Another structure of this formula, one from the Materials Project in space group P4_2/mnm, lies 19 meV per atom below the crystal.", "The electrons with a U may settle in several states, and this is the lowest that a search found in this cell.", "The crystal comes out as a metal with its U, which suits insulators: a U favours moments, and an order of charges or orbitals that would open a gap can be missed."]}, "run_times": {"this_property": ["r²SCAN+U single point with electric field gradients, 2 runs (18 atoms, spin-polarised): 3.1 min (432 k-points) and 8.5 min (945 k-points) on 16 vCPUs (Intel Xeon).", "r²SCAN+U single point (18 atoms, 432 k-points, spin-polarised): 3.5 min on 16 vCPUs (Intel Xeon).", "Together these used 4.0 vCPU-hours."]}}